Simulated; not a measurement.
{"formula": "Ti6GaSb", "space_group": "Amm2", "property": "relaxed structure and formation energy", "method": {"name": "r²SCAN", "program": "dft", "known_error": "On alloys and other crystals with few anions or none in our tests, it missed measured formation enthalpies by 0.05 eV per atom and volumes by 1.5% on average. Its competing phases and elements may have used any of our builds. Put on one zero, their energies agreed within 0.13 meV per atom in nine of ten, but about one magnetic run in fifty ended in another state."}, "notes": ["The values with spin–orbit coupling rest on a further run, with no atom moved and the spins started along c. All the others leave it out.", "The hull is built from a list of measured and predicted phases of these elements, in the same method. Most of those were relaxed by a learned potential and then loosely by DFT, which in a few left the potential's cell as it was.", "In our tests the cohesive energies of 22 transition metals missed by 0.4 eV per atom on average, and a compound carries its elements' errors in proportion.", "The states at the Fermi level are averaged over about 0.1 eV.", "A label such as Ti1 counts that element's sites, in the structure's order.", "The formation energy is relative to ω-Ti (lower in r²SCAN than its usual form), α-Ga and rhombohedral Sb.", "r²SCAN can give a metal moments that are too large, or that the real one lacks, and can choose the wrong order."], "structure": {"cell": {"a": 4.672, "b": 6.155, "c": 9.501}, "sites": [["Ti", "2a", 0, 0, 0], ["Ti", "2b", 0.5, 0, 0.261], ["Ti", "4d", 0, 0.2333, 0.7239], ["Ti", "4e", 0.5, 0.2231, 0.5359], ["Ga", "2a", 0, 0, 0.4593], ["Sb", "2b", 0.5, 0, 0.8017]], "relaxed_in": "r²SCAN", "before_relaxation": {"source": "a calculated one from the Alexandria database", "space_group": "Amm2", "cell": {"a": 4.693, "b": 6.16, "c": 9.498}, "sites": [["Ti", "2a", 0, 0, 0], ["Ti", "2b", 0.5, 0, 0.261], ["Ti", "4d", 0, 0.2303, 0.7231], ["Ti", "4e", 0.5, 0.2235, 0.5368], ["Ga", "2a", 0, 0, 0.458], ["Sb", "2b", 0.5, 0, 0.8029]]}}, "values": {"formation_energy_eV_per_atom": -0.381, "energy_above_hull_meV_per_atom": 14, "cohesive_energy_eV_per_atom": 4.57, "band_gap_eV": 0.0, "states_at_fermi_level_per_eV_per_atom": 0.67, "unenhanced_sommerfeld_coefficient_mJ_per_K2_per_mol_of_atoms": 1.58, "density_g_per_cm3": 5.82, "volume_Å3_per_atom": 17.07, "magnetic_order": "antiferromagnetic", "kind_of_order_is_decided_in_this_method": true, "net_moment_μB_per_formula_unit": 0.0, "formation_energy_with_spin_orbit_eV_per_atom": -0.38, "band_gap_with_spin_orbit_eV": 0.0, "states_at_fermi_level_with_spin_orbit_per_eV_per_atom": 0.67, "dimensions_of_bonding": 3, "is_polar": true, "nearest_neighbours_Å": {"Ti–Ti": 2.69, "Ti–Ga": 2.77, "Ti–Sb": 2.8}, "neighbours": {"Ti1": "10 Ti (8 at 2.69 to 2.99 and 2 at 3.41 Å), 2 Sb at 3.00 Å and 2 Ga at 3.10 Å", "Ti2": "10 Ti (8 at 2.73 to 2.95 and 2 at 3.41 Å), 2 Ga at 3.00 Å and 2 Sb at 3.10 Å", "Ti3": "8 Ti at 2.69 to 3.28 Å, 2 Ga at 2.77 and 2.90 Å and 2 Sb at 2.84 Å [anticuboctahedron]", "Ti4": "8 Ti (7 at 2.73 to 2.95 and 1 at 3.41 Å), 2 Sb at 2.80 and 2.87 Å and 2 Ga at 2.81 Å", "Ga": "12 Ti at 2.77 to 3.10 Å [anticuboctahedron]", "Sb": "12 Ti at 2.80 to 3.10 Å [anticuboctahedron]"}, "lowest_mixture_of_other_formulas": [{"formula": "Ti5GaSb2", "space_group": "I4/mcm", "share_of_atoms": 0.5, "formation_energy_eV_per_atom": -0.617, "structure_is_from": "OQMD"}, {"formula": "Ti3Ga", "space_group": "P6_3/mmc", "share_of_atoms": 0.25, "formation_energy_eV_per_atom": -0.346, "structure_is_from": "the Materials Project"}, {"formula": "Ti", "share_of_atoms": 0.25}], "energy_above_that_mixture_meV_per_atom": 14}, "notes_on_the_results": {"notes": ["DFT reaches this structure both by itself and after a learned potential has taken the relaxation's first steps. No distortion of lower symmetry was looked for, except any that an order of spins or orbitals brings, so the crystal may be unstable against one.", "Another structure of this formula, one from OQMD in space group Pm-3, lies 4 meV per atom above the crystal, which counts as a tie, and has nearly the same volume."]}, "run_times": {"relaxation_and_ground_state": ["The learned potential PET-MAD, first guess at the structure, which DFT may not use (8 atoms): 12 s on 4 vCPUs (AMD EPYC).", "r²SCAN single point, 2 runs (8 atoms, 72 k-points, spin-polarised): 2.5 min each on 4 vCPUs (AMD EPYC).", "r²SCAN relaxation, 2 runs (spin-polarised): 34 s (16 atoms, 140 k-points, 6 steps) and 38 s (8 atoms, 256 k-points, 8 steps) on 16 vCPUs (AMD EPYC).", "r²SCAN relaxation (8 atoms, 96 k-points, spin-polarised, 5 steps): 39 s on 4 vCPUs (Intel Xeon).", "r²SCAN single point, 10 runs (8 atoms, light settings): from 15 s (320 k-points) to 65 s (320 k-points, spin-polarised) on 4 vCPUs, summing to 6.2 min.", "r²SCAN single point, 30 runs (spin-polarised): from 12 s to 40 s (both of those: 16 atoms, 180 k-points, light settings) on 16 vCPUs, summing to 11 min.", "r²SCAN single point with band energies (16 atoms, 336 k-points, bands at 170 k-points, spin-polarised): 86 s on 16 vCPUs (AMD EPYC).", "r²SCAN single point with density of states (16 atoms, 90 k-points, 720-point k-mesh for the density of states, spin-polarised): 56 s on 16 vCPUs (AMD EPYC).", "r²SCAN+SOC single point with density of states (16 atoms, 90 k-points, 720-point k-mesh for the density of states): 2.2 min on 16 vCPUs (AMD EPYC).", "Together these used 5.3 vCPU-hours."]}}